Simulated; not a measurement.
{"formula": "MgAu2F8", "space_group": "P2_1/c", "property": "point defect", "of": {"defect": "Eu on Au's site"}, "method": {"name": "r²SCAN supercell at one k-point, searched from several starting structures in PBEsol, corrected for its size, and set against HSE06's band edges", "program": "VASP 6.6.1, with our DFT code for the band edges and the permittivity, and pydefect 0.10.1 for the correction", "known_error": "Levels of a 4f shell weren't checked against measurement, but in r²SCAN Eu's lay 1.1 and 2.9 eV nearer the valence band, in two crystals, than an empirical model of spectra puts them; formation energies were 0.5 eV off for Schottky and Frenkel pairs, nearly all in halides, and a like calculation of neutral oxygen vacancies was 0.8 eV off."}, "notes": ["Charges from +2 to −2 were calculated, in a supercell of 88 atoms whose images lie 11.1 Å apart. There, at one mean-value k-point, away from Γ, VASP relaxed 18 defect structures with PBEsol, and then, with r²SCAN, the best at each charge that the defect held. A relaxation stops, often at its first step in the second functional, once it is predicted to gain under 4 meV more in the first or 8 meV in the second, and that gain is counted. One that runs out of steps may have up to 50 meV left. The size correction (after Kumagai and Oba) uses a static permittivity of 3.8 to 4.9 by axis.", "The band edges are HSE06's, by our DFT code, 4.2 eV apart. Aligned by the mean electrostatic potential, HSE06's valence-band top lies 1.04 eV below r²SCAN's, and its conduction-band bottom 0.67 eV above r²SCAN's, whose gap is 2.47 eV with the supercell's settings. These values leave out spin–orbit coupling, which narrows the ground state's gap by 0.14 eV. Unless it is said below, a deep level stays put while those edges move, so its depth changes by that edge's shift.", "Each charge's spin was set by Hund's rule. An electron that might trap itself beside it wasn't sought. Only the nearest neighbours are listed, so longer bonds may be left out.", "The remaining notes are on the crystal's structure and ground state.", "In our tests on compounds of Rh, Ir, Pd, Pt or Au with oxygen or a halogen, the gap in r²SCAN was typically 30 to 50% narrower than HSE06's, which may itself be too wide.", "With spin–orbit coupling a gap in r²SCAN is usually too narrow, so it needn't be nearer the real one than the gap without."], "caution": "Some of these results are doubtful; see the notes after them.", "values": {"stable_charges": null, "transition_levels": null, "formation_energy_with_fermi_level_at_valence_band_top_eV": null, "formation_energy_with_fermi_level_in_mid_gap_eV": null}, "structure": {"cell": {"a": 5.494, "b": 5.543, "c": 10.694, "beta": 109.55}, "sites": [["Mg", "2a", 0, 0, 0], ["Au", "4e", 0.3715, 0.206, 0.3363], ["F", "4e", 0.0739, 0.0986, 0.19], ["F", "4e", 0.1671, 0.2109, 0.4553], ["F", "4e", 0.3251, 0.6866, 0.521], ["F", "4e", 0.4287, 0.6974, 0.2788]], "relaxed_in": "r²SCAN", "starting_structure": "a measured one from the Crystallography Open Database"}, "ground_state": {"method": "r²SCAN", "program": "our DFT code", "energy_above_hull_meV_per_atom": 0, "magnetic_order": "none"}, "notes_on_the_results": {"notes": ["The defect's levels aren't settled, since at a charge of +2 a run didn't finish or didn't settle.", "The study goes on without counting those runs of the defect, so none of the numbers below is settled. That leaves no calculated state at a charge of +2, though one there may be stable. It may lie far lower, so any formation energy below may be far too high, and any charge beyond those that were calculated is a guess. As the Fermi level rises through the gap, the defect's charge goes from +1 to 0. (+1/0) lies 0.91 eV above the valence-band top and 3.27 eV below the conduction-band bottom.", "At a charge of 0, with six unpaired electrons and 98% of the atoms' spin on one Eu, it has 6 F at 2.13 to 2.57 Å, where Au had 4 F at 1.90 to 1.96 Å, and lies 0.3 Å off the site. At a charge of +1, with five unpaired electrons and 87% of the atoms' spin on one Eu, it has 6 F at 2.09 to 2.49 Å, where Au had 4 F at 1.90 to 1.96 Å.", "Formation energy, not settled: 1.34 eV with the Fermi level in mid-gap (0.43 eV at the valence-band top and 1.34 eV at the conduction-band bottom), under the conditions of growth that favour the defect most, with chemical potentials, counted from the elements at 0 K, of −11.17 eV for Eu and 0.00 eV for Au, in equilibrium with solid MgF₂ from the Materials Project and solid EuF₃ from the Materials Project.", "At a charge of +1 the defect can capture an electron from the conduction-band bottom, which frees 3.27 eV. Its luminescence isn't settled, since its levels aren't, so these numbers are only for information. The atoms then move, by 1.5 amu^½ Å in mass-weighted distance, and give 0.34 eV to phonons, so the emission peaks at 2.93 eV. Of that relaxation, 0.21 eV is the correction for the cell's size, mostly for the ions' polarisation beyond it. The motion and its forces are only those within the cell. By the forces that set off that motion, the phonons' mean energy is 54 meV, and so the Huang–Rhys factor is 6.3. That makes the band 0.32 eV wide at half its height in the cold, and 0.36 eV at 300 K. The two states' parabolas cross 6.3 eV up, which is the classical barrier to capture without light. Any error in HSE06's gap passes into these energies.", "At a charge of +2 at least one starting structure didn't settle, or rearranged the whole cell, and is left out. Where Eu has a partly filled d or f shell, its levels are less sure, since r²SCAN misplaces such a shell. Spin–orbit coupling is left out, though it is strong in the f shell of Eu.", "The remaining notes are on the crystal's structure and ground state.", "Learned potentials relaxed some other structures of this formula and put them higher, and DFT didn't calculate them, so one may still be lower."]}, "run_times": {"this_property": ["Our DFT code, r²SCAN single point (22 atoms, 36 k-points): 12 s on 4 vCPUs (AMD EPYC).", "Our DFT code, HSE06 single point with band energies (22 atoms, 36 k-points, bands at 4 k-points): 2.1 min on 16 vCPUs (AMD EPYC).", "Our DFT code, r²SCAN single point with band energies (22 atoms, 72 k-points, bands at 4 k-points): 19 s on 4 vCPUs (AMD EPYC).", "Our DFT code, r²SCAN DFPT Γ-point phonons, permittivity and Born charges with their ground state (22 atoms, 48 k-points, further k-points of its own for the field's response): 86 s on 16 vCPUs (AMD EPYC).", "pydefect, finite-size charge corrections, 19 runs: 2 to 3 s each on 4 vCPUs, summing to 48 s.", "Its runs, timed or not, include those on the perfect crystal, and any on an element, but not those behind its hull of competing phases."]}}